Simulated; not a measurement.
{"formula": "Nb2PdSn", "space_group": "Immm", "property": "relaxed structure and formation energy", "method": {"name": "r²SCAN", "program": "dft", "known_error": "On alloys and other crystals with few anions or none in our tests, it missed measured formation enthalpies by 0.05 eV per atom and volumes by 1.5% on average. Its competing phases and elements may have used one too. Put on one zero, their energies agreed within 0.13 meV per atom in nine of ten, but about one magnetic run in fifty ended in another state."}, "notes": ["A learned potential took the relaxation's first steps, and DFT finished it. No distortion of lower symmetry was looked for, except any that an order of spins or orbitals brings, so the crystal may be unstable against one.", "The values with spin–orbit coupling rest on a further run, with no atom moved. All the others leave it out.", "The hull is built from a list of measured and predicted phases of these elements, in the same method. Most of those were relaxed by a learned potential and then loosely by DFT, which in a few left the potential's cell as it was.", "In our tests the cohesive energies of 22 transition metals missed by 0.4 eV per atom on average, and a compound carries its elements' errors in proportion.", "The states at the Fermi level are averaged over about 0.1 eV.", "Our list of phases has no other structure of this formula, so none was compared.", "r²SCAN puts grey tin, the reference for Sn, about 0.1 eV per atom too far below white tin, the metal (against the real difference in Mehl et al., arXiv:2010.07168). So a metal's formation energy can be about 0.1 eV too high for each Sn atom, as our fit to measured intermetallics also finds, with a wide scatter. That changes its energy above the hull only where elemental Sn is a competing phase."], "structure": {"cell": {"a": 3.786, "b": 4.104, "c": 9.087}, "sites": [["Nb", "4i", 0, 0, 0.2477], ["Pd", "2b", 0, 0.5, 0.5], ["Sn", "2d", 0.5, 0, 0.5]], "relaxed_in": "r²SCAN", "before_relaxation": {"source": "a calculated one from the Alexandria database", "space_group": "Immm", "cell": {"a": 3.762, "b": 4.183, "c": 9.137}, "sites": [["Nb", "4i", 0, 0, 0.2484], ["Pd", "2b", 0, 0.5, 0.5], ["Sn", "2d", 0.5, 0, 0.5]]}}, "values": {"formation_energy_eV_per_atom": -0.316, "energy_above_hull_meV_per_atom": 15, "cohesive_energy_eV_per_atom": 5.37, "band_gap_eV": 0.0, "states_at_fermi_level_per_eV_per_atom": 0.72, "unenhanced_sommerfeld_coefficient_mJ_per_K2_per_mol_of_atoms": 1.7, "density_g_per_cm3": 9.67, "volume_Å3_per_atom": 17.65, "magnetic_order": "none", "formation_energy_with_spin_orbit_eV_per_atom": -0.315, "band_gap_with_spin_orbit_eV": 0.0, "states_at_fermi_level_with_spin_orbit_per_eV_per_atom": 0.72, "dimensions_of_bonding": 3, "is_polar": false, "nearest_neighbours_Å": {"Nb–Nb": 2.79, "Pd–Sn": 2.79}, "neighbours": {"Nb": "4 Nb at 2.79 Å, 4 Pd (2 at 2.94 and 2 at 3.08 Å) and 4 Sn (2 at 2.97 and 2 at 3.05 Å) [cuboctahedron]", "Pd": "4 Sn at 2.79 Å and 8 Nb (4 at 2.94 and 4 at 3.08 Å) [cuboctahedron]", "Sn": "4 Pd at 2.79 Å and 8 Nb (4 at 2.97 and 4 at 3.05 Å) [cuboctahedron]"}, "shortest_distances_of_other_pairs_Å": {"Pd–Pd": 3.79, "Sn–Sn": 3.79}, "lowest_mixture_of_other_formulas": [{"formula": "Nb3Sn", "space_group": "Pm-3n", "share_of_atoms": 0.609, "formation_energy_eV_per_atom": -0.226, "structure_is_from": "the Materials Project"}, {"formula": "Pd5Sn3", "space_group": "C2/c", "share_of_atoms": 0.261, "formation_energy_eV_per_atom": -0.523, "structure_is_by_analogy": true}, {"formula": "NbPd2", "space_group": "Immm", "share_of_atoms": 0.13, "formation_energy_eV_per_atom": -0.436, "structure_is_from": "the Materials Project"}], "energy_above_that_mixture_meV_per_atom": 15}, "notes_on_the_results": {"notes": ["The formation energy is relative to bcc Nb, fcc Pd (ferromagnetic in r²SCAN, unlike the real metal; the moments lower it by about 10 meV per atom) and grey Sn.", "The relaxed crystal is itself among the listed phases, one from Alexandria.", "No lower state came from starting with parallel or opposed spins."]}, "run_times": {"relaxation_and_ground_state": ["The learned potential PET-MAD, first guess at the structure, which DFT may not use (4 atoms): 11 s on 4 vCPUs (AMD EPYC).", "r²SCAN single point, 11 runs: from 5 s (4 atoms, 480 k-points, light settings) to 33 s (8 atoms, 240 k-points, spin-polarised, light settings) on 4 vCPUs (AMD EPYC), summing to 2.9 min.", "r²SCAN relaxation (4 atoms, 480 k-points, 7 steps): 17 s on 4 vCPUs (AMD EPYC).", "r²SCAN relaxation (4 atoms, 3,072 k-points, 5 steps): 18 s on 16 vCPUs (AMD EPYC).", "r²SCAN single point with band energies (4 atoms, 588 k-points, bands at 485 k-points): 18 s on 4 vCPUs (AMD EPYC).", "r²SCAN single point with density of states (4 atoms, 2,025 k-points): 18 s on 4 vCPUs (AMD EPYC).", "r²SCAN+SOC single point with density of states (4 atoms, 2,025 k-points): 18 s on 16 vCPUs (AMD EPYC).", "Together these used 25 vCPU-minutes."]}}